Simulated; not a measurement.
{"formula": "AgAu3Si", "space_group": "Amm2", "property": "optical response and colour of a metal", "method": {"name": "r²SCAN", "program": "dft", "known_error": "In our tests on 21 metals, its reflectance near 633 nm missed the measured one by 4 percentage points in the median, but by 19 to 28 in copper, TiN and AuAl₂, and in an earlier test by 38 in VN."}, "notes": ["The spectrum is that of independent particles, without local fields or spin–orbit coupling. The free electrons' damping isn't calculated, but taken as 0.1 eV. The transitions between bands are smeared by 0.1 eV, and their lifetimes, which would smooth peaks and dips, are left out.", "A reflectance is a flat surface's at normal incidence, and the colour is that of its mirror reflection in daylight. They and ε are means over polarisations. The film is free-standing and has that mean ε, and the sunlight is AM1.5G. The sphere is far smaller than the wavelength, and a value for a range is a mean over photon energy.", "r²SCAN puts the filled d bands of Ag and Au too high, so any transitions from them begin too low, in a true metal by some tenths of an eV.", "The lowest plasmon is taken as the first energy at which ε₁ rises through zero with an ε₂ under 2, or under 5 if that zero is sharp."], "structure": {"cell": {"a": 2.926, "b": 12.814, "c": 9.915}, "sites": [["Ag", "2a", 0, 0, 0], ["Ag", "2b", 0.5, 0, 0.4961], ["Au", "4d", 0, 0.1087, 0.2902], ["Au", "4d", 0, 0.1091, 0.7004], ["Au", "4e", 0.5, 0.1869, 0.0567], ["Si", "4e", 0.5, 0.2311, 0.8249]], "relaxed_in": "r²SCAN", "starting_structure": "a calculated one from the Alexandria database"}, "values": {"unscreened_plasma_energy_of_free_electrons_eV": 4.44, "least_unscreened_plasma_energy_over_polarisations_eV": 3.55, "polarisation_of_plasmon_and_onset": "along a", "lowest_plasmon_eV": null, "interband_onset_eV": null, "reflectance_percent": {"450 nm": 62, "550 nm": 66, "633 nm": 68, "650 nm": 69}, "permittivity_at_633_nm": {"ε1": -13, "ε2": 19}, "interband_ε2": {"0.5 eV": 98, "0.75 eV": 87, "1 eV": 53, "1.25 eV": 35, "1.5 eV": 25, "2 eV": 18, "3 eV": 8.2, "5 eV": 5.4}, "plasmonic_quality_−ε1/ε2_at_633_nm": 0.68, "colour_CIELAB": {"L*": 85, "a*": -1, "b*": 4, "C*": 4}, "sunlight_absorbed_by_an_opaque_piece_percent": 30, "daylight_through_a_10_nm_film_percent": 25, "width_of_hyperbolic_range_eV": 0.0, "absorption_of_a_small_sphere_in_water_um2_per_um3": {"400 to 700 nm": 19, "700 to 1350 nm": 3.6}, "mean_interband_ε2_from_800_to_2500_nm": 57}, "ground_state": {"method": "r²SCAN", "program": "dft", "energy_above_hull_meV_per_atom": 110, "magnetic_order": "none"}, "notes_on_the_results": {"notes": ["The free electrons' plasma energy is 4.44 eV (5.6 along a, 3.8 along b and 3.5 along c). The plasmon is given for light polarised along a, where the crystal conducts best. That polarisation's ε₁ first rises through zero at 8.79 eV, but with an ε₂ of 2.6 that is too damped to count as a plasmon. With such a loss a zero counts only if its width is under a fifth of its energy, and this one's width is more than that energy. That polarisation has no plasmon up to 22 eV.", "For light polarised along a, the ε₂ of the transitions between bands is already over 1 at 0.3 eV, the lowest energy that is looked at, so no onset is given.", "At 633 nm, by axis, ε is −19 + 16i along a, −8.1 + 20i along b and −11 + 20i along c. Depending on the polarisation, it reflects 76% along a, 63% along b and 66% along c, a contrast of 13 points.", "The absorption of a small sphere of it in water has no strong, clear peak between 0.5 and 5 eV, but rises to 81 μm² per μm³ by 5 eV. The sphere's plasmon needs ε₁ near −3.5 and a small ε₂.", "From 0.34 eV to 0.83 eV, ε₁ is negative for one polarisation and positive for another. But to count as hyperbolic it has to be larger in size than ε₂ in both, and no such range is 0.05 eV wide. Within that stretch it comes nearest at 0.68 eV, where ε is −63 + 104i along a, −5.0 + 85i along b and 21 + 76i along c."]}, "run_times": {"this_property": ["r²SCAN single point with independent-particle optics (10 atoms, 384 k-points, 192-point k-mesh for the optics, 137 bands, k·p interpolation between the k-points): 3.6 min on 4 vCPUs (Intel Xeon)."]}}